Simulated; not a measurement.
{"material": "P6₃/mmc C(0001) on Pmmn Ag₃Sn(100)", "family": "joints between two conductors", "design": {"substrate": "Ag3Sn", "film": "C P6_3/mmc", "fit": 1}, "method": "One abrupt interface between two stoichiometric slabs in vacuum, at 0 K, with the film strained to the substrate. Indices are on the axes of each space group's standard setting. Each crystal was relaxed beforehand in r²SCAN+rVV10 in VASP. The learned potential PET-MAD ranked its faces and endings, and with D3 chose the arrangement, and but for magnetic metals and some other magnets set the film's thinning and inner displacements and each slab's far face, which DFT holds as they are. r²SCAN+rVV10 in our DFT code (PAW, 480 eV, dipole correction) relaxed up to 6 Å on each side of the interface, and the same atoms of each slab alone, for up to three pairs of endings. The values are those of the pair with the highest work of separation less the cost of its two cuts, which is the potential's less what the bare slabs gain in DFT.", "check_against_measurements": {"summary": "The works were compared with published values for 30 pairs. The 6 pairs of solid elements, whose values rest on estimated surface energies, were 0.27 J/m² off (root mean square), but the 24 of a metal on a carbide, nitride or boride, mostly measured as liquid drops and then raised by 28% (the median by which the solid metals' calculated surface energies exceed their liquids' measured surface tensions), were 1.3 J/m² too high on average, and their differences hardly beat predicting none (1.15 against 1.26 J/m²). The work functions of 41 faces, nearly all of elements, were 0.31 eV off, and 0.11 eV too low on average. Works between other compounds, and the distance, are unchecked. About a fifth of the library was added after this comparison: most of its magnets, ordered alloys and semimetals, every crystal of over 24 atoms, and those with Pr, Nd or a noble gas.", "properties": {"work of separation": {"bar": "missed, with an error in a change of 1.18 J/m², against a bar of 0.45 and 1.44 for predicting no change", "least_change_taken_as_resolved": "1.45 J/m²"}, "contact potential": {"bar": "missed, with an error in a change of 0.41 eV, against a bar of 0.30 and 0.82 for predicting no change", "least_change_taken_as_resolved": "0.45 eV"}}}, "warnings": ["Nothing tests how far the two crystals would react in time, or whether this interface could be grown. Other faces, endings or oxygen contents can give very different values."], "caution": "Some of these results are doubtful; see the notes after them.", "substrate": {"formula": "Ag3Sn", "space_group": "Pmmn", "lattice_lengths_A": [4.764, 6.022, 5.165], "face": "(100)", "cells_in_the_ending": 1, "outer_planes_before_relaxing": "Ag₃Sn, Ag₃Sn at 2.4 Å", "on_the_relaxed_bare_face": "each element's outermost atom lies at a depth of 0.0 Å for Sn and 0.2 Å for Ag", "bare_work_function_eV": 4.57}, "film": {"formula": "C", "space_group": "P6_3/mmc", "lattice_lengths_A": [2.456, 2.456, 6.64], "face": "(0001)", "cells_in_the_ending": 1, "outer_planes_before_relaxing": "C₂, C₂ at 3.3 Å", "note": "The lattice lengths are the unstrained crystal's, and the bare levels the strained film's.", "bare_work_function_eV": 4.09}, "fit": "25 cells of C(0001) on 4 of Ag₃Sn(100), with [2-1-10] along [01-2], in 124.4 Å² and 280 atoms; the film is strained by −1.9% and −2.9% in the plane and −0.2% along its normal", "values": {"work_of_separation_J_per_m2": 0.41, "shortest_distance_across_A": 3.35, "contact_potential_eV": -0.47}, "standard_errors": {"contact_potential_eV": 0.11}, "definitions": {"work_of_separation_J_per_m2": "The energy to part the interface into two relaxed slabs, with the film still strained.", "shortest_distance_across_A": "The shortest distance between an atom of the substrate and one of the film.", "contact_potential_eV": "The film's work function less the substrate's, on the bare faces that join.", "standard_errors": "Rough allowances for tied endings, a field in a slab, charge in r²SCAN's bands or a semimetal's gap on the k-mesh. They aren't statistical, and leave out the method's own error."}, "search": ["the learned potential PET-MAD, with D3's dispersion, relaxed 32 placings, and has a work of separation of 0.24 J/m² for this one", "Ag₃Sn ends, before relaxing and in one cell of its face, in Ag₃Sn, Ag₃Sn at 2.4 Å", "C ends, before relaxing and in one cell of its face, in C₂, C₂ at 3.3 Å"], "other_endings": [], "bonding": "shortest distance across 3.35 Å (C–Ag, the film's atom first); contacts within 1.17 times their covalent radii and 0.7 Å of both atoms' shortest: none", "structure": {"cell_A": [[10.33, 6.022, 0.0], [-10.33, 6.022, 0.0], [0.0, 0.0, 38.4]], "symbols": "Ag Ag Ag Sn Ag Ag Ag Sn Ag Ag Ag Sn Ag Ag Ag Sn Ag Ag Ag Sn Ag Ag Ag Sn Ag Ag Ag Sn Ag Ag Ag Sn Ag Ag Ag Sn Ag Ag Ag Sn Ag Ag Ag Sn Ag Ag Ag Sn Ag Ag Ag Sn Ag Ag Ag Sn Ag Ag Ag Sn Ag Ag Ag Sn Ag Ag Ag Sn Ag Ag Ag Sn Ag Ag Ag Sn Ag Ag Ag Sn C C C C C C C C C C C C C C C C C C C C C C C C C C C C C C C C C C C C C C C C C C C C C C C C C C C C C C C C C C C C C C C C C C C C C C C C C C C C C C C C C C C C C C C C C C C C C C C C C C C C C C C C C C C C C C C C C C C C C C C C C C C C C C C C C C C C C C C C C C C C C C C C C C C C C C C C C C C C C C C C C C C C C C C C C C C C C C C C C C C C C C C C C C C C C C C C C C C C C C C C", "substrate_atoms": 80, "positions_from_the_learned_potential_A": [[-4.26, 9.03, 7.61], [-1.72, 10.56, 7.63], [-1.72, 7.51, 7.63], [-4.27, 6.02, 7.37], [-0.85, 6.02, 9.98], [6.87, 4.56, 9.97], [-3.45, 7.48, 9.97], [-0.89, 9.03, 9.99], [-4.27, 9.03, 12.38], [-1.74, 10.54, 12.38], [-1.74, 7.53, 12.38], [-4.3, 6.02, 12.38], [-0.87, 6.03, 14.76], [6.88, 4.54, 14.75], [-3.44, 7.51, 14.75], [-0.89, 9.03, 14.8], [-4.25, 9.03, 17.14], [-1.72, 10.55, 17.18], [-1.71, 7.52, 17.19], [-4.25, 6.03, 17.19], [0.9, 3.01, 7.61], [3.45, 4.54, 7.63], [-6.88, 7.51, 7.63], [-9.43, 6.02, 7.37], [-6.02, 6.02, 9.98], [1.71, 4.56, 9.97], [1.71, 1.46, 9.97], [4.27, 3.01, 9.99], [0.89, 3.01, 12.38], [3.42, 4.52, 12.38], [-6.91, 7.53, 12.38], [-9.46, 6.02, 12.38], [-6.04, 6.03, 14.74], [1.7, 4.55, 14.77], [1.7, 1.48, 14.77], [4.27, 3.01, 14.79], [0.9, 3.02, 17.18], [3.45, 4.54, 17.13], [-6.89, 7.51, 17.13], [-9.47, 6.03, 17.29], [0.9, 9.03, 7.61], [-6.88, 4.54, 7.63], [3.45, 7.51, 7.63], [0.9, 6.02, 7.37], [4.31, 6.02, 9.98], [1.71, 10.58, 9.97], [1.71, 7.48, 9.97], [4.27, 9.03, 9.99], [0.89, 9.03, 12.38], [-6.91, 4.52, 12.38], [3.42, 7.53, 12.38], [0.87, 6.02, 12.38], [4.3, 6.02, 14.74], [1.69, 10.57, 14.77], [1.7, 7.5, 14.77], [4.27, 9.03, 14.78], [0.91, 9.04, 17.19], [-6.88, 4.54, 17.11], [3.45, 7.52, 17.12], [0.87, 6.04, 17.29], [-4.26, 3.01, 7.61], [-1.72, 4.54, 7.63], [-1.72, 1.49, 7.63], [6.06, 6.02, 7.37], [9.48, 6.02, 9.98], [-3.46, 4.56, 9.97], [6.88, 7.48, 9.97], [-0.89, 3.01, 9.99], [-4.27, 3.01, 12.38], [-1.74, 4.52, 12.38], [-1.74, 1.51, 12.38], [6.03, 6.02, 12.38], [9.46, 6.02, 14.77], [-3.44, 4.55, 14.74], [6.89, 7.5, 14.75], [-0.89, 3.01, 14.8], [-4.24, 3.01, 17.1], [-1.71, 4.53, 17.17], [-1.71, 1.5, 17.18], [6.08, 6.02, 17.21], [-9.23, 5.65, 31.03], [-7.85, 5.65, 31.03], [-9.22, 5.65, 27.5], [1.8, 10.47, 27.5], [-9.27, 5.62, 24.03], [-7.89, 5.62, 23.86], [0.66, 11.61, 20.77], [1.34, 10.4, 20.67], [-7.17, 6.85, 31.03], [-5.79, 6.85, 31.03], [-7.15, 6.86, 27.5], [-6.46, 5.65, 27.5], [-7.21, 6.82, 23.78], [-5.82, 6.82, 23.76], [-7.61, 6.78, 20.46], [-6.93, 5.58, 20.38], [-5.1, 8.06, 31.03], [-3.72, 8.06, 31.03], [-5.08, 8.06, 27.5], [-4.4, 6.86, 27.5], [-5.14, 8.03, 23.82], [-3.76, 8.02, 23.98], [-5.54, 8.0, 20.38], [-4.86, 6.79, 20.42], [-3.03, 9.26, 31.03], [-1.65, 9.26, 31.03], [-3.02, 9.26, 27.5], [-2.33, 8.06, 27.5], [-3.08, 9.23, 24.08], [-1.7, 9.23, 24.19], [-3.48, 9.19, 20.66], [-2.79, 7.99, 20.74], [-0.97, 10.46, 31.03], [0.41, 10.46, 31.03], [-0.95, 10.47, 27.5], [-0.26, 9.26, 27.5], [-1.01, 10.44, 24.21], [0.37, 10.44, 24.12], [-1.41, 10.4, 20.89], [-0.72, 9.2, 20.9], [-7.17, 4.44, 31.03], [-5.79, 4.44, 31.03], [-7.15, 4.45, 27.5], [3.87, 9.26, 27.5], [-7.21, 4.42, 23.8], [-5.83, 4.42, 23.75], [2.71, 10.4, 20.44], [3.4, 9.2, 20.34], [-5.1, 5.65, 31.03], [-3.72, 5.65, 31.03], [-5.08, 5.65, 27.5], [-4.4, 4.45, 27.5], [-5.14, 5.62, 23.79], [-3.76, 5.62, 23.94], [-5.54, 5.58, 20.34], [-4.85, 4.38, 20.32], [-3.03, 6.85, 31.03], [-1.65, 6.85, 31.03], [-3.02, 6.86, 27.5], [-2.33, 5.65, 27.5], [-3.07, 6.82, 24.05], [-1.69, 6.82, 24.17], [-3.48, 6.79, 20.59], [-2.79, 5.58, 20.62], [-0.97, 8.06, 31.03], [0.41, 8.06, 31.03], [-0.95, 8.06, 27.5], [-0.26, 6.86, 27.5], [-1.01, 8.03, 24.2], [0.38, 8.03, 24.12], [-1.41, 7.99, 20.88], [-0.72, 6.79, 20.85], [1.1, 9.26, 31.03], [2.48, 9.26, 31.03], [1.12, 9.26, 27.5], [1.8, 8.06, 27.5], [1.06, 9.24, 24.05], [2.43, 9.23, 23.87], [0.66, 9.19, 20.78], [1.35, 7.99, 20.68], [-5.1, 3.24, 31.03], [-3.72, 3.24, 31.03], [-5.08, 3.24, 27.5], [5.93, 8.06, 27.5], [-5.14, 3.21, 23.79], [-3.76, 3.21, 23.92], [4.79, 9.2, 20.27], [5.48, 7.99, 20.34], [-3.03, 4.44, 31.03], [-1.65, 4.44, 31.03], [-3.02, 4.45, 27.5], [-2.33, 3.24, 27.5], [-3.08, 4.42, 24.01], [-1.7, 4.41, 24.13], [-3.47, 4.38, 20.46], [-2.78, 3.17, 20.53], [-0.97, 5.65, 31.03], [0.41, 5.65, 31.03], [-0.95, 5.65, 27.5], [-0.26, 4.45, 27.5], [-1.01, 5.61, 24.16], [0.37, 5.62, 24.09], [-1.41, 5.58, 20.76], [-0.72, 4.38, 20.74], [1.1, 6.85, 31.03], [2.48, 6.85, 31.03], [1.12, 6.86, 27.5], [1.8, 5.65, 27.5], [1.06, 6.82, 24.03], [2.43, 6.82, 23.87], [0.66, 6.79, 20.78], [1.35, 5.58, 20.67], [3.16, 8.06, 31.03], [4.54, 8.06, 31.03], [3.18, 8.06, 27.5], [3.87, 6.86, 27.5], [3.12, 8.03, 23.8], [4.5, 8.03, 23.76], [2.71, 7.99, 20.44], [3.4, 6.79, 20.4], [-3.03, 2.03, 31.03], [-1.65, 2.03, 31.03], [-3.02, 2.04, 27.5], [8.0, 6.86, 27.5], [-3.08, 2.0, 24.02], [-1.7, 2.01, 24.13], [6.86, 7.99, 20.48], [7.54, 6.78, 20.65], [-0.97, 3.24, 31.03], [0.41, 3.24, 31.03], [-0.95, 3.24, 27.5], [-0.26, 2.04, 27.5], [-1.01, 3.21, 24.14], [0.37, 3.21, 24.07], [-1.41, 3.17, 20.68], [-0.72, 1.97, 20.75], [1.1, 4.44, 31.03], [2.48, 4.44, 31.03], [1.12, 4.45, 27.5], [1.8, 3.24, 27.5], [1.05, 4.41, 24.0], [2.43, 4.41, 23.84], [0.66, 4.38, 20.7], [1.34, 3.18, 20.61], [3.16, 5.65, 31.03], [4.54, 5.65, 31.03], [3.18, 5.65, 27.5], [3.87, 4.45, 27.5], [3.11, 5.62, 23.8], [4.5, 5.62, 23.78], [2.72, 5.58, 20.48], [3.41, 4.38, 20.41], [5.23, 6.85, 31.03], [6.61, 6.85, 31.03], [5.25, 6.86, 27.5], [5.93, 5.65, 27.5], [5.19, 6.82, 23.81], [6.56, 6.82, 23.96], [4.79, 6.79, 20.36], [5.48, 5.59, 20.46], [-0.97, 0.83, 31.03], [0.41, 0.83, 31.03], [-0.95, 0.83, 27.5], [-0.26, 11.67, 27.5], [-1.01, 0.8, 24.17], [0.37, 0.8, 24.09], [8.92, 6.79, 20.78], [-0.73, 11.6, 20.87], [1.1, 2.03, 31.03], [2.48, 2.03, 31.03], [1.12, 2.04, 27.5], [-8.53, 6.86, 27.5], [1.06, 2.01, 24.0], [2.43, 2.0, 23.84], [0.66, 1.97, 20.7], [-8.98, 6.79, 20.66], [3.16, 3.24, 31.03], [4.54, 3.24, 31.03], [3.18, 3.24, 27.5], [-6.46, 8.06, 27.5], [3.12, 3.21, 23.78], [4.51, 3.21, 23.78], [2.72, 3.18, 20.44], [-6.93, 7.99, 20.39], [5.23, 4.44, 31.03], [6.61, 4.44, 31.03], [5.25, 4.45, 27.5], [-4.4, 9.26, 27.5], [5.19, 4.42, 23.83], [6.57, 4.41, 23.99], [4.79, 4.38, 20.41], [-4.85, 9.2, 20.46], [7.3, 5.65, 31.03], [8.68, 5.65, 31.03], [7.31, 5.65, 27.5], [-2.33, 10.47, 27.5], [7.25, 5.62, 24.06], [8.63, 5.62, 24.18], [6.86, 5.58, 20.63], [-2.79, 10.39, 20.76]], "relaxed_positions_A": [[-4.26, 9.03, 7.61], [-1.72, 10.56, 7.63], [-1.72, 7.51, 7.63], [-4.27, 6.02, 7.37], [-0.85, 6.02, 9.98], [6.87, 4.56, 9.97], [-3.45, 7.48, 9.97], [-0.89, 9.03, 9.99], [-4.27, 9.03, 12.38], [-1.74, 10.54, 12.38], [-1.74, 7.53, 12.38], [-4.3, 6.02, 12.38], [-0.86, 6.02, 14.76], [6.88, 4.56, 14.77], [-3.45, 7.48, 14.77], [-0.93, 9.03, 14.77], [-4.24, 9.03, 17.14], [-1.7, 10.56, 17.16], [-1.71, 7.51, 17.17], [-4.26, 6.02, 17.25], [0.9, 3.01, 7.61], [3.45, 4.54, 7.63], [-6.88, 7.51, 7.63], [-9.43, 6.02, 7.37], [-6.02, 6.02, 9.98], [1.71, 4.56, 9.97], [1.71, 1.46, 9.97], [4.27, 3.01, 9.99], [0.89, 3.01, 12.38], [3.42, 4.52, 12.38], [-6.91, 7.53, 12.38], [-9.46, 6.02, 12.38], [-6.02, 6.02, 14.75], [1.71, 4.55, 14.77], [1.71, 1.47, 14.77], [4.24, 3.01, 14.77], [0.9, 3.01, 17.15], [3.46, 4.54, 17.13], [-6.87, 7.5, 17.13], [-9.44, 6.02, 17.25], [0.9, 9.03, 7.61], [-6.88, 4.54, 7.63], [3.45, 7.51, 7.63], [0.9, 6.02, 7.37], [4.31, 6.02, 9.98], [1.71, 10.58, 9.97], [1.71, 7.48, 9.97], [4.27, 9.03, 9.99], [0.89, 9.03, 12.38], [-6.91, 4.52, 12.38], [3.42, 7.53, 12.38], [0.87, 6.02, 12.38], [4.31, 6.02, 14.74], [1.71, 10.57, 14.77], [1.71, 7.49, 14.77], [4.24, 9.03, 14.77], [0.9, 9.03, 17.15], [-6.88, 4.54, 17.14], [3.45, 7.51, 17.14], [0.89, 6.02, 17.25], [-4.26, 3.01, 7.61], [-1.72, 4.54, 7.63], [-1.72, 1.49, 7.63], [6.06, 6.02, 7.37], [9.48, 6.02, 9.98], [-3.46, 4.56, 9.97], [6.88, 7.48, 9.97], [-0.89, 3.01, 9.99], [-4.27, 3.01, 12.38], [-1.74, 4.52, 12.38], [-1.74, 1.51, 12.38], [6.03, 6.02, 12.38], [9.47, 6.02, 14.76], [-3.45, 4.55, 14.78], [6.89, 7.49, 14.77], [-0.93, 3.01, 14.77], [-4.25, 3.01, 17.16], [-1.71, 4.53, 17.17], [-1.7, 1.49, 17.17], [6.08, 6.03, 17.24], [-9.35, 5.58, 30.93], [-7.97, 5.58, 30.93], [-9.33, 5.59, 27.4], [1.69, 10.4, 27.4], [-9.43, 5.58, 24.04], [-8.05, 5.58, 23.96], [0.94, 11.6, 20.72], [1.62, 10.39, 20.64], [-7.28, 6.78, 30.93], [-5.9, 6.78, 30.93], [-7.26, 6.79, 27.4], [-6.58, 5.59, 27.4], [-7.36, 6.79, 23.92], [-5.98, 6.78, 23.94], [-7.32, 6.78, 20.53], [-6.64, 5.58, 20.56], [-5.21, 7.99, 30.93], [-3.83, 7.99, 30.93], [-5.2, 7.99, 27.4], [-4.51, 6.79, 27.4], [-5.29, 7.99, 23.96], [-3.92, 7.99, 24.07], [-5.25, 7.98, 20.55], [-4.57, 6.78, 20.68], [-3.15, 9.19, 30.93], [-1.77, 9.19, 30.93], [-3.13, 9.2, 27.4], [-2.44, 7.99, 27.4], [-3.23, 9.19, 24.1], [-1.85, 9.19, 24.16], [-3.19, 9.19, 20.75], [-2.51, 7.98, 20.83], [-1.08, 10.4, 30.93], [0.3, 10.4, 30.93], [-1.06, 10.4, 27.4], [-0.38, 9.2, 27.4], [-1.16, 10.4, 24.15], [0.22, 10.4, 24.09], [-1.12, 10.39, 20.85], [-0.44, 9.19, 20.81], [-7.28, 4.38, 30.93], [-5.9, 4.38, 30.93], [-7.26, 4.38, 27.4], [3.75, 9.2, 27.4], [-7.36, 4.38, 23.95], [-5.98, 4.38, 23.99], [3.01, 10.39, 20.57], [3.69, 9.19, 20.56], [-5.21, 5.58, 30.93], [-3.83, 5.58, 30.93], [-5.2, 5.59, 27.4], [-4.51, 4.38, 27.4], [-5.29, 5.58, 24.01], [-3.91, 5.58, 24.12], [-5.26, 5.58, 20.65], [-4.57, 4.37, 20.74], [-3.15, 6.78, 30.93], [-1.77, 6.78, 30.93], [-3.13, 6.79, 27.4], [-2.44, 5.59, 27.4], [-3.23, 6.78, 24.14], [-1.85, 6.78, 24.18], [-3.19, 6.78, 20.82], [-2.51, 5.58, 20.91], [-1.08, 7.99, 30.93], [0.3, 7.99, 30.93], [-1.06, 7.99, 27.4], [-0.38, 6.79, 27.4], [-1.16, 7.99, 24.16], [0.22, 7.99, 24.09], [-1.12, 7.98, 20.85], [-0.44, 6.78, 20.84], [0.98, 9.19, 30.93], [2.36, 9.19, 30.93], [1.0, 9.2, 27.4], [1.69, 7.99, 27.4], [0.9, 9.19, 24.04], [2.28, 9.19, 23.97], [0.94, 9.19, 20.7], [1.62, 7.98, 20.63], [-5.21, 3.17, 30.93], [-3.83, 3.17, 30.93], [-5.2, 3.18, 27.4], [5.82, 7.99, 27.4], [-5.29, 3.17, 24.03], [-3.92, 3.17, 24.13], [5.08, 9.19, 20.66], [5.76, 7.98, 20.72], [-3.15, 4.38, 30.93], [-1.77, 4.38, 30.93], [-3.13, 4.38, 27.4], [-2.44, 3.18, 27.4], [-3.23, 4.38, 24.18], [-1.85, 4.38, 24.21], [-3.19, 4.37, 20.88], [-2.51, 3.17, 20.92], [-1.08, 5.58, 30.93], [0.3, 5.58, 30.93], [-1.06, 5.59, 27.4], [-0.38, 4.38, 27.4], [-1.16, 5.58, 24.18], [0.22, 5.58, 24.09], [-1.12, 5.58, 20.9], [-0.43, 4.37, 20.86], [0.98, 6.78, 30.93], [2.36, 6.78, 30.93], [1.0, 6.79, 27.4], [1.69, 5.59, 27.4], [0.9, 6.78, 24.04], [2.28, 6.78, 23.95], [0.94, 6.78, 20.71], [1.62, 5.57, 20.63], [3.05, 7.99, 30.93], [4.43, 7.99, 30.93], [3.07, 7.99, 27.4], [3.75, 6.79, 27.4], [2.97, 7.99, 23.94], [4.35, 7.99, 23.97], [3.01, 7.98, 20.55], [3.7, 6.78, 20.53], [-3.15, 1.97, 30.93], [-1.77, 1.97, 30.93], [-3.13, 1.97, 27.4], [7.89, 6.79, 27.4], [-3.23, 1.97, 24.17], [-1.85, 1.97, 24.2], [7.14, 7.98, 20.86], [7.82, 6.78, 20.88], [-1.08, 3.17, 30.93], [0.3, 3.17, 30.93], [-1.06, 3.18, 27.4], [-0.38, 1.97, 27.4], [-1.16, 3.17, 24.19], [0.22, 3.17, 24.1], [-1.12, 3.17, 20.91], [-0.44, 1.96, 20.85], [0.98, 4.38, 30.93], [2.36, 4.38, 30.93], [1.0, 4.38, 27.4], [1.69, 3.18, 27.4], [0.9, 4.38, 24.03], [2.28, 4.37, 23.92], [0.94, 4.37, 20.7], [1.62, 3.17, 20.6], [3.05, 5.58, 30.93], [4.43, 5.58, 30.93], [3.07, 5.59, 27.4], [3.75, 4.38, 27.4], [2.97, 5.58, 23.9], [4.35, 5.58, 23.92], [3.01, 5.58, 20.51], [3.69, 4.37, 20.46], [5.12, 6.78, 30.93], [6.5, 6.78, 30.93], [5.13, 6.79, 27.4], [5.82, 5.59, 27.4], [5.04, 6.78, 23.99], [6.41, 6.78, 24.1], [5.08, 6.78, 20.61], [5.76, 5.57, 20.65], [-1.08, 0.76, 30.93], [0.3, 0.76, 30.93], [-1.06, 0.77, 27.4], [-0.38, 11.61, 27.4], [-1.16, 0.76, 24.17], [0.22, 0.76, 24.1], [9.21, 6.78, 20.89], [-0.44, 11.6, 20.84], [0.98, 1.97, 30.93], [2.36, 1.97, 30.93], [1.0, 1.97, 27.4], [-8.64, 6.79, 27.4], [0.9, 1.97, 24.04], [2.28, 1.97, 23.93], [0.94, 1.96, 20.7], [-8.71, 6.78, 20.64], [3.05, 3.17, 30.93], [4.43, 3.17, 30.93], [3.07, 3.18, 27.4], [-6.58, 7.99, 27.4], [2.97, 3.17, 23.89], [4.35, 3.17, 23.9], [3.0, 3.17, 20.47], [-6.64, 7.98, 20.48], [5.12, 4.38, 30.93], [6.5, 4.38, 30.93], [5.13, 4.38, 27.4], [-4.51, 9.2, 27.4], [5.04, 4.38, 23.95], [6.41, 4.38, 24.05], [5.08, 4.37, 20.54], [-4.57, 9.19, 20.6], [7.18, 5.58, 30.93], [8.56, 5.58, 30.93], [7.2, 5.59, 27.4], [-2.44, 10.4, 27.4], [7.1, 5.58, 24.12], [8.48, 5.58, 24.17], [7.14, 5.57, 20.8], [-2.51, 10.39, 20.81]], "largest_force_eV_per_A": 0.087}, "notes_on_the_results": {"warnings": ["C has few states at its Fermi level, which its faces, strain or doping can therefore move, and it's calculated without spin–orbit coupling. On this k-mesh its slab shows a gap of 0.21 eV, within which that level is unsure, and the standard errors allow half of it."]}, "run_times": ["structure search with the learned potential PET-MAD and D3 (280 atoms): 966 s on 16 vCPUs (Intel Xeon).", "r²SCAN+rVV10 relaxation of a slab in our DFT code, 4 runs (80 to 280 atoms): 104 to 1,864 s each on 16 vCPUs (AMD EPYC, Intel Xeon).", "r²SCAN+rVV10 single point of a slab in our DFT code (280 atoms): 559 s on 60 vCPUs (AMD EPYC).", "r²SCAN+rVV10 single point of a slab in our DFT code, 2 runs (80 to 200 atoms): 181 to 292 s each on 16 vCPUs (AMD EPYC, Intel Xeon)."]}